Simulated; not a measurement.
{"formula": "Nb4O5", "space_group": "P4_2/nmc", "property": "a calculation that gave no result", "of": {"calculation": "the phonons' Boltzmann equation", "settings": {"functional": "r2SCAN", "temperature": 300, "grain": 100}}, "method": {"name": "the phonons' Boltzmann equation, for the crystal as relaxed in r²SCAN", "program": "dft"}, "notes": ["The remaining notes are on the crystal's structure and ground state.", "r²SCAN can choose the wrong magnetic order, or give one to a crystal that really has none."], "caution": "The crystal's structure or ground state is in some doubt; see the notes after the results.", "structure": {"origin_choice": 2, "cell": {"a": 6.657, "c": 4.818}, "sites": [["Nb", "8g", 0.25, 0.046, 0.0456], ["O", "2a", 0.75, 0.25, 0.75], ["O", "8f", 0.5365, 0.4635, 0.25]], "relaxed_in": "r²SCAN", "starting_structure": "a measured one from the Crystallography Open Database"}, "ground_state": {"method": "r²SCAN", "program": "dft", "energy_above_hull_meV_per_atom": 14, "magnetic_order": "antiferromagnetic"}, "notes_on_the_results": {"notes": ["The conductivity isn't settled, since in 2 of the 17 pairs of displaced supercells the electrons settled with other magnetic moments than the crystal's at rest.", "The remaining notes are on the crystal's structure and ground state.", "In r²SCAN, a gap as narrow as this crystal's is often half the real one, or less."]}, "run_times": {"this_calculation": ["Drawing of randomly displaced supercells: 2 s on 4 vCPUs (AMD EPYC).", "r²SCAN single point, 34 runs (spin-polarised): from 8.2 min (108 atoms, 18 k-points) to 2.0 h (180 atoms, 12 k-points) on 16 vCPUs, summing to 26 h.", "r²SCAN single point, 4 runs (spin-polarised): from 13 min (108 atoms, 48 k-points) to 73 min (180 atoms, 32 k-points) on 32 vCPUs, summing to 2.8 h.", "Together these used 502 vCPU-hours."]}}